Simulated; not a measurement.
{"material": "amorphous SiO₂/largely crystalline HfO₂ with an oxide layer of 75% Na and 25% Mo", "family": "dipole layers between amorphous silica and largely crystalline hafnia", "design": {"dopant": "Na", "codopant": "Mo", "share": 25}, "added_cations_1e14_per_cm2": {"Mo": 1.81, "Na": 5.44}, "method": "Learned potentials made this structure. NEP89 quenched the two films, and PET-MAD relaxed them, and then, with every mass set to 25 u, melted the middle of the stack at 5000 K, held it at 3200 K for 4.5 ps, cooled it to 1400 K in 9 ps and then to 100 K, and relaxed it. r²SCAN at 500 eV (PAW, Γ point, dipole correction) then relaxed it for up to 12 steps, towards 0.12 eV/Å. Atoms tagged 0 stayed where the potentials put them, and those tagged 2 moved as one body. The undoped stacks' and crystalline oxides' values were calculated beforehand in the DFT code, with the same PAW files. A threshold shift is the vacuum step of a blank, which is the same stack with a layer of HfO₂, less this stack's.", "check_against_measurements": "This method missed its check: for six elements, differences between mean shifts were 0.32 V off, where 0.25 was allowed and predicting no change gives 0.44. That supports a large change's direction, and not its size. The other quantities are unchecked. No measured shift was compared for Mo. No measured shift was compared for Na.", "limits": "There is no silicon channel, gate metal or fixed charge, and the layer was put at the interface by hand. The potentials have no explicit long-range electrostatics. PET-MAD's energies favour large dipoles more than r²SCAN's do, so it probably exaggerates differences between layers. The slab's free faces can set its gap. The melt's height is fixed by an assumed volume for each oxide, which the added thickness mostly repeats.", "note": "This is one small glass. Its step scatters from glass to glass by 0.6 to 1.2 V, depending on the layer, so only the mean of many is a prediction. A state's shares are as the DFT code divides it among the atoms, and another division would give other shares.", "zero_of_the_shifts": "The blank only adds HfO₂ to HfO₂, which should shift nothing, yet its vacuum step lies 0.26 ± 0.05 V from that of the stack with no layer, for an unknown cause. So the zero of these shifts is unsure by about that much, and those from the blank were mostly more negative than the measured ones.", "threshold_shift_of_all_cells_V": {"mean": -1.388, "standard_error": 0.07, "cells": 127, "mean_from_the_stack_with_no_layer": -1.122}, "r2SCAN": {"vacuum_step_hafnia_less_silica_eV": 0.345, "slab_gap_eV": 2.0, "highest_filled_state_shares": {"Si": 0.0, "O": 0.95, "Hf": 0.05, "Na": 0.0, "Mo": 0.0}, "lowest_empty_state_shares": {"Si": 0.01, "O": 0.36, "Hf": 0.02, "Na": 0.0, "Mo": 0.61}, "threshold_shift_V": -1.961, "largest_force_left_eV_per_angstrom": 0.072, "dopants": {"Mo": {"effective_coordination_number": 4.18, "oxygen_bond_angstrom": 1.812, "share_of_its_oxygens_on_Si": 0.4, "share_of_its_oxygens_on_Hf": 0.4}, "Na": {"effective_coordination_number": 4.14, "oxygen_bond_angstrom": 2.342, "share_of_its_oxygens_on_Si": 0.22, "share_of_its_oxygens_on_Hf": 0.74}}, "Si_O_Si_bridges": 45, "oxygens_on_one_Si": 6, "O_O_bonds": 0}, "structure_from_the_learned_potentials": {"cell_angstrom": [10.5, 10.5, 29.0], "elements": "Si O Si O O O O O O Si O O O O Si Si O Si O Si O O O O Si O Si Si O O Si O O Si Si Si O O O Si O Si O O O Si Si Si Si O O O O O O O O O O O Si Si O O Si O O Si O O O O Hf O O O O O O O O O O O Hf Hf Hf O Hf O O O O O Hf Hf O O Hf O Hf O O O Hf O O O O Hf Hf O O Hf O O O O Hf Hf O O Hf Hf O O Hf O O Hf O O O Hf Hf O O O Hf O Hf O Hf O Na Na O Mo Na O O Mo O O Na O Na Na O O O", "tags": "11101010110010101110000110000110000010011010110111100110111000100001110011112122211211121222111221212222121122212221211121121112211112211221222211111111111111111", "positions_angstrom": [[6.997, 0.836, 13.315], [10.06, 1.076, 10.417], [1.462, 8.611, 10.869], [9.895, 1.526, 6.348], [9.285, 3.13, 11.869], [2.95, 8.216, 5.625], [6.822, 1.575, 14.739], [3.954, 6.67, 9.05], [8.187, 5.081, 13.143], [9.71, 1.608, 11.958], [7.539, 0.433, 5.579], [5.524, 9.154, 5.55], [1.448, 7.402, 11.949], [8.316, 4.594, 7.991], [6.946, 8.127, 13.313], [4.426, 3.384, 8.873], [4.41, 3.578, 12.91], [7.147, 5.07, 9.052], [1.851, 2.019, 10.688], [0.412, 2.685, 6.89], [1.203, 8.597, 7.537], [1.874, 0.763, 8.515], [1.94, 2.366, 6.474], [7.005, 6.727, 9.253], [6.868, 8.059, 10.249], [10.326, 4.081, 6.326], [7.068, 9.426, 6.021], [8.041, 10.284, 8.62], [0.317, 2.795, 8.519], [5.329, 8.55, 10.231], [1.89, 1.039, 11.986], [9.375, 7.399, 7.571], [2.1, 6.208, 7.12], [9.219, 7.242, 5.953], [4.06, 9.236, 6.28], [2.875, 1.327, 7.325], [3.421, 5.986, 14.765], [3.12, 4.274, 8.545], [8.546, 5.795, 5.628], [8.823, 4.649, 11.69], [5.606, 7.481, 13.934], [1.636, 7.568, 6.347], [7.709, 9.482, 10.009], [5.764, 4.244, 8.52], [7.687, 4.638, 10.533], [4.607, 2.31, 11.946], [8.265, 1.59, 6.456], [4.098, 8.25, 9.263], [1.267, 5.816, 11.471], [4.542, 2.821, 10.411], [8.544, 0.81, 12.737], [0.289, 7.352, 5.42], [3.415, 0.221, 6.281], [10.152, 5.529, 11.458], [2.778, 8.788, 9.984], [9.588, 9.929, 8.284], [7.222, 7.651, 11.765], [6.016, 1.552, 12.216], [0.587, 1.498, 12.874], [7.849, 1.303, 8.035], [10.303, 8.498, 8.334], [2.657, 5.803, 8.594], [1.623, 5.856, 9.856], [7.112, 9.356, 7.653], [8.732, 4.411, 6.447], [4.313, 8.902, 7.831], [8.168, 8.371, 5.419], [0.843, 1.619, 9.483], [1.499, 9.959, 11.789], [0.168, 8.34, 9.918], [4.19, 2.051, 7.971], [7.878, 3.098, 5.954], [5.275, 7.096, 15.892], [7.365, 6.109, 16.068], [5.928, 0.64, 17.741], [7.724, 8.169, 19.162], [0.731, 4.285, 23.58], [10.323, 6.287, 14.85], [4.233, 4.286, 23.58], [0.732, 9.535, 23.58], [9.484, 1.876, 21.571], [4.359, 5.789, 19.925], [4.293, 0.6, 15.747], [7.732, 9.534, 23.58], [5.466, 2.055, 16.198], [3.849, 4.707, 18.308], [5.939, 7.218, 19.424], [4.234, 9.534, 23.58], [0.696, 9.991, 17.608], [5.983, 9.852, 21.76], [5.981, 1.878, 21.571], [9.484, 9.851, 21.76], [2.589, 0.109, 17.993], [2.387, 3.834, 19.46], [0.692, 4.539, 18.44], [2.482, 8.384, 23.151], [4.229, 7.094, 23.518], [1.8, 3.611, 14.827], [9.484, 3.134, 23.153], [6.079, 8.675, 16.599], [4.233, 5.719, 22.05], [7.735, 4.285, 23.581], [7.735, 7.093, 23.521], [4.234, 1.844, 23.527], [9.468, 7.189, 19.407], [2.482, 4.603, 21.762], [4.628, 8.596, 19.038], [2.228, 5.439, 17.453], [9.484, 4.598, 21.758], [5.983, 3.134, 23.154], [9.484, 8.383, 23.152], [7.732, 0.994, 19.864], [0.733, 7.092, 23.524], [4.234, 0.472, 22.055], [2.477, 7.13, 21.567], [3.628, 8.156, 16.317], [0.734, 1.844, 23.526], [8.255, 7.664, 14.124], [7.816, 4.842, 17.841], [4.388, 9.715, 17.339], [2.485, 1.882, 21.572], [0.87, 2.476, 18.051], [9.574, 1.725, 19.284], [2.483, 3.136, 23.155], [0.758, 0.747, 19.936], [0.348, 8.446, 18.784], [2.5, 1.799, 19.324], [5.984, 4.602, 21.762], [5.984, 7.127, 21.568], [5.943, 1.811, 19.339], [7.614, 5.68, 19.706], [4.234, 2.7, 18.182], [9.622, 5.952, 17.796], [7.734, 0.469, 22.053], [0.732, 5.721, 22.051], [4.265, 0.871, 19.979], [5.523, 5.946, 17.702], [7.733, 1.843, 23.522], [0.734, 0.471, 22.054], [0.531, 5.809, 19.966], [7.735, 5.718, 22.051], [9.486, 7.127, 21.569], [5.983, 8.384, 23.15], [2.484, 9.855, 21.763], [10.297, 8.659, 13.981], [1.651, 7.134, 16.009], [0.705, 9.302, 15.875], [3.204, 4.35, 14.183], [10.435, 2.334, 15.798], [6.613, 9.752, 13.368], [2.14, 4.924, 12.472], [8.707, 5.708, 14.823], [9.505, 0.574, 17.666], [4.418, 3.696, 15.534], [2.493, 7.782, 19.516], [3.433, 1.193, 12.459], [7.725, 9.763, 17.58], [4.187, 9.656, 13.993], [9.226, 3.617, 18.765], [8.895, 4.187, 15.77], [6.678, 3.172, 17.849]]}, "structure_after_r2SCAN": {"cell_angstrom": [10.5, 10.5, 29.0], "elements": "Si O Si O O O O O O Si O O O O Si Si O Si O Si O O O O Si O Si Si O O Si O O Si Si Si O O O Si O Si O O O Si Si Si Si O O O O O O O O O O O Si Si O O Si O O Si O O O O Hf O O O O O O O O O O O Hf Hf Hf O Hf O O O O O Hf Hf O O Hf O Hf O O O Hf O O O O Hf Hf O O Hf O O O O Hf Hf O O Hf Hf O O Hf O O Hf O O O Hf Hf O O O Hf O Hf O Hf O Na Na O Mo Na O O Mo O O Na O Na Na O O O", "tags": "11101010110010101110000110000110000010011010110111100110111000100001110011112122211211121222111221212222121122212221211121121112211112211221222211111111111111111", "positions_angstrom": [[6.964, 0.797, 13.17], [10.054, 1.047, 10.372], [1.458, 8.588, 10.857], [9.895, 1.526, 6.348], [9.306, 3.127, 11.79], [2.95, 8.216, 5.625], [6.752, 1.6, 14.542], [3.954, 6.67, 9.05], [8.117, 5.081, 13.02], [9.696, 1.6, 11.9], [7.539, 0.433, 5.579], [5.524, 9.154, 5.55], [1.432, 7.358, 11.909], [8.316, 4.594, 7.991], [6.948, 8.1, 13.184], [4.426, 3.384, 8.873], [4.39, 3.457, 12.932], [7.132, 5.074, 9.025], [1.823, 2.019, 10.684], [0.412, 2.685, 6.89], [1.203, 8.597, 7.537], [1.874, 0.763, 8.515], [1.94, 2.366, 6.474], [6.996, 6.731, 9.174], [6.891, 8.051, 10.19], [10.326, 4.081, 6.326], [7.068, 9.426, 6.021], [8.041, 10.284, 8.62], [0.317, 2.795, 8.519], [5.35, 8.54, 10.216], [1.863, 1.01, 11.964], [9.375, 7.399, 7.571], [2.1, 6.208, 7.12], [9.219, 7.242, 5.953], [4.06, 9.236, 6.28], [2.875, 1.327, 7.325], [3.253, 6.054, 14.424], [3.12, 4.274, 8.545], [8.546, 5.795, 5.628], [8.799, 4.635, 11.617], [5.561, 7.416, 13.61], [1.636, 7.568, 6.347], [7.7, 9.502, 9.996], [5.764, 4.244, 8.52], [7.648, 4.614, 10.486], [4.586, 2.25, 11.896], [8.265, 1.59, 6.456], [4.105, 8.246, 9.267], [1.218, 5.794, 11.376], [4.507, 2.843, 10.398], [8.521, 0.794, 12.631], [0.289, 7.352, 5.42], [3.415, 0.221, 6.281], [10.108, 5.532, 11.352], [2.789, 8.786, 9.994], [9.588, 9.929, 8.284], [7.337, 7.617, 11.658], [6.0, 1.48, 12.032], [0.558, 1.482, 12.839], [7.849, 1.303, 8.035], [10.303, 8.498, 8.334], [2.657, 5.803, 8.594], [1.557, 5.898, 9.767], [7.112, 9.356, 7.653], [8.732, 4.411, 6.447], [4.313, 8.902, 7.831], [8.168, 8.371, 5.419], [0.839, 1.614, 9.475], [1.458, 9.934, 11.769], [0.161, 8.342, 9.909], [4.19, 2.051, 7.971], [7.878, 3.098, 5.954], [5.112, 7.092, 15.549], [7.182, 5.994, 15.743], [5.727, 0.639, 17.334], [7.502, 8.184, 18.761], [0.504, 4.291, 23.126], [10.319, 6.269, 14.53], [4.005, 4.291, 23.126], [0.505, 9.54, 23.127], [9.257, 1.882, 21.117], [4.148, 5.768, 19.475], [4.111, 0.687, 15.342], [7.505, 9.539, 23.126], [5.288, 2.091, 15.892], [3.657, 4.694, 17.842], [5.71, 7.244, 18.999], [4.006, 9.54, 23.127], [0.482, 10.058, 17.211], [5.756, 9.857, 21.307], [5.754, 1.884, 21.117], [9.256, 9.856, 21.306], [2.393, 0.137, 17.559], [2.166, 3.844, 18.978], [0.496, 4.557, 17.968], [2.254, 8.389, 22.698], [4.002, 7.1, 23.064], [1.659, 3.652, 14.627], [9.256, 3.14, 22.699], [5.918, 8.653, 16.254], [4.006, 5.725, 21.596], [7.508, 4.29, 23.127], [7.508, 7.098, 23.067], [4.007, 1.85, 23.074], [9.255, 7.217, 18.967], [2.255, 4.609, 21.308], [4.35, 8.569, 18.591], [2.045, 5.518, 17.042], [9.256, 4.604, 21.304], [5.756, 3.139, 22.7], [9.256, 8.389, 22.698], [7.52, 0.971, 19.426], [0.505, 7.098, 23.071], [4.007, 0.478, 21.601], [2.25, 7.135, 21.113], [3.489, 8.27, 15.775], [0.506, 1.849, 23.073], [8.214, 7.678, 14.061], [7.606, 4.83, 17.509], [4.178, 9.752, 16.936], [2.257, 1.887, 21.119], [0.66, 2.474, 17.598], [9.347, 1.744, 18.854], [2.256, 3.141, 22.702], [0.528, 0.744, 19.468], [0.127, 8.46, 18.316], [2.289, 1.809, 18.898], [5.757, 4.607, 21.309], [5.756, 7.133, 21.115], [5.721, 1.794, 18.964], [7.404, 5.704, 19.307], [4.04, 2.665, 17.811], [9.387, 6.001, 17.322], [7.507, 0.475, 21.6], [0.505, 5.726, 21.597], [4.042, 0.829, 19.533], [5.32, 5.963, 17.312], [7.506, 1.848, 23.069], [0.507, 0.477, 21.6], [0.303, 5.816, 19.496], [7.508, 5.724, 21.598], [9.259, 7.132, 21.115], [5.756, 8.39, 22.697], [2.257, 9.861, 21.31], [10.22, 8.582, 13.662], [1.516, 7.254, 15.657], [0.571, 9.414, 15.465], [3.085, 4.373, 14.023], [10.346, 2.236, 15.373], [6.595, 9.717, 13.219], [2.13, 4.822, 12.242], [8.7, 5.69, 14.678], [9.275, 0.614, 17.224], [4.24, 3.883, 15.481], [2.244, 7.676, 19.027], [3.428, 1.113, 12.355], [7.531, 9.785, 17.184], [4.084, 9.558, 13.72], [9.044, 3.655, 18.392], [8.909, 4.13, 15.515], [6.469, 3.17, 17.513]]}, "run_times": ["melt and quench of 2 cells with the learned potential PET-MAD, 64 runs (161 atoms): 1,928 to 7,036 s each on 4 vCPUs (AMD EPYC, Intel Xeon).", "r²SCAN relaxation, 127 runs (161 atoms): 103 to 718 s each on 16 vCPUs (AMD EPYC, Intel Xeon).", "HSE06 single point, 4 runs (161 atoms): 745 to 790 s each on 16 vCPUs (AMD EPYC, Intel Xeon)."]}